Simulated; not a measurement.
{"formula": "MnPt7Si2", "space_group": "I4/mmm", "property": "relaxed structure and formation energy", "method": {"name": "r²SCAN", "program": "our DFT code", "known_error": "On magnetic metals in our tests, it missed measured formation enthalpies by 0.08 eV per atom and volumes by 2% on average. Its competing phases and elements may have used any of our builds. Put on one zero, their energies agreed within 0.13 meV per atom in nine of ten, but about one magnetic run in fifty ended in another state."}, "notes": ["A learned potential took the relaxation's first steps, and DFT finished it. No distortion of lower symmetry was looked for, except any that an order of spins or orbitals brings, so the crystal may be unstable against one.", "The values with spin–orbit coupling rest on a further run, with no atom moved and the spins started along c. All the others leave it out. In our tests on six compounds, our DFT code and VASP differed by 0.01 eV per atom on average in the coupling's effect on the formation energy.", "The hull is built from a list of measured and predicted phases of these elements, in the same method. Most of those were relaxed by a learned potential and then loosely by DFT, which in a few left the potential's cell as it was.", "In our tests the cohesive energies of 22 transition metals missed by 0.4 eV per atom on average, and a compound carries its elements' errors in proportion.", "The states at the Fermi level are averaged over about 0.1 eV.", "A label such as Pt1 counts that element's sites, in the structure's order.", "The formation energy is relative to antiferromagnetic δ-Mn (lower in r²SCAN than its usual form), fcc Pt and diamond Si.", "Our list of phases has no other structure of this formula, so none was compared.", "r²SCAN can give a metal moments that are too large, or that the real one lacks, and can choose the wrong order."], "structure": {"cell": {"a": 3.954, "c": 19.564}, "sites": [["Mn", "2a", 0, 0, 0], ["Pt", "2b", 0, 0, 0.5], ["Pt", "4d", 0, 0.5, 0.25], ["Pt", "8g", 0, 0.5, 0.1024], ["Si", "4e", 0, 0, 0.3258]], "relaxed_in": "r²SCAN", "before_relaxation": {"source": "a guess, made by putting other elements into another crystal's structure, and relaxing or resizing it with learned potentials", "space_group": "I4/mmm", "cell": {"a": 3.957, "c": 19.578}, "sites": [["Mn", "2a", 0, 0, 0], ["Pt", "2b", 0, 0, 0.5], ["Pt", "4d", 0, 0.5, 0.25], ["Pt", "8g", 0, 0.5, 0.1021], ["Si", "4e", 0, 0, 0.3267]]}}, "values": {"formation_energy_eV_per_atom": -0.682, "energy_above_hull_meV_per_atom": 0, "cohesive_energy_eV_per_atom": 5.91, "band_gap_eV": 0.0, "states_at_fermi_level_per_eV_per_atom": 0.37, "unenhanced_sommerfeld_coefficient_mJ_per_K2_per_mol_of_atoms": 0.88, "density_g_per_cm3": 16.03, "volume_Å3_per_atom": 15.3, "magnetic_order": "antiferromagnetic", "kind_of_order_is_decided_in_this_method": true, "net_moment_μB_per_formula_unit": 0.0, "formation_energy_with_spin_orbit_eV_per_atom": -0.646, "band_gap_with_spin_orbit_eV": 0.0, "states_at_fermi_level_with_spin_orbit_per_eV_per_atom": 0.4, "dimensions_of_bonding": 3, "is_polar": false, "nearest_neighbours_Å": {"Pt–Si": 2.42, "Mn–Pt": 2.8}, "neighbours": {"Mn": "12 Pt (4 at 2.80 and 8 at 2.82 Å) [cuboctahedron]", "Pt1": "4 Mn at 2.80 Å and 8 Pt at 2.82 Å [cuboctahedron]", "Pt2": "4 Si at 2.47 Å and 6 Pt (4 at 2.80 and 2 at 2.89 Å)", "Pt3": "2 Si at 2.42 Å (109° apart), 7 Pt (4 at 2.80, 2 at 2.82 and 1 at 2.89 Å) and 2 Mn at 2.82 Å", "Si": "8 Pt (4 at 2.42 and 4 at 2.47 Å) [cube]"}, "shortest_distances_of_other_pairs_Å": {"Mn–Mn": 3.95, "Si–Si": 3.95}, "lowest_mixture_of_other_formulas": [{"formula": "MnPt5Si", "space_group": "P4/mmm", "share_of_atoms": 0.7, "formation_energy_eV_per_atom": -0.625, "structure_is_from": "Alexandria"}, {"formula": "Pt2Si", "space_group": "I4/mmm", "share_of_atoms": 0.3, "formation_energy_eV_per_atom": -0.769, "structure_is_from": "the Materials Project"}], "energy_above_that_mixture_meV_per_atom": -13}, "notes_on_the_results": {"notes": ["The relaxed crystal is itself among the listed phases, one built by analogy with a form of MnPt₇Ge₂."]}, "run_times": {"relaxation_and_ground_state": ["The learned potential PET-OMat, first guess at the structure, which DFT may not use (10 atoms): 8 s on 4 vCPUs (AMD EPYC).", "Our DFT code, r²SCAN single point, 4 runs (spin-polarised): from 11 s (10 atoms, 64 k-points) to 23 s (20 atoms, 100 k-points, light settings) on 4 vCPUs (AMD EPYC), summing to 59 s.", "Our DFT code, r²SCAN single point, 5 runs (spin-polarised): from 12 s (20 atoms, 100 k-points, light settings) to 24 s (20 atoms, 392 k-points) on 16 vCPUs (AMD EPYC), summing to 77 s.", "Our DFT code, r²SCAN relaxation (10 atoms, 256 k-points, spin-polarised, 5 steps): 16 s on 16 vCPUs (AMD EPYC).", "Our DFT code, r²SCAN single point with band energies (20 atoms, 392 k-points, bands at 96 k-points, spin-polarised): 58 s on 16 vCPUs (AMD EPYC).", "Our DFT code, r²SCAN single point with density of states (20 atoms, 98 k-points, 784-point k-mesh for the density of states, spin-polarised): 31 s on 16 vCPUs (AMD EPYC).", "Our DFT code, r²SCAN+SOC single point with density of states (20 atoms, 98 k-points, 784-point k-mesh for the density of states): 97 s on 16 vCPUs (AMD EPYC).", "Together these used 79 vCPU-minutes."]}}